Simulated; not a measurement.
{"formula": "TlHoSe2", "space_group": "R-3m", "property": "orbital make-up of the electronic states", "method": {"name": "r²SCAN+rVV10, with Löwdin's projections of the states", "program": "our DFT code", "known_error": "In our tests on 61 crystals, our DFT code and VASP agreed within 0.05 eV on a centre and 1 point on a share nine times in ten, but another choice of orbitals often changes a share by 10 to 60% of itself, and typically moves a centre by 0.1 eV, or by 0.3 for an early metal's d and 0.7 for a metal's p."}, "notes": ["Our DFT code projects the states on free atoms' orbitals, made orthogonal by Löwdin's method, and our own script averages over energy, so counts and shares are approximate.", "A shell's centre is the mean energy of the middle 80% of its filled states, over all its element's atoms, and its marks are the means around their 10% and 90% points. Its count includes its share of the bonds, so a formally empty shell has one too.", "Energies are from the valence-band top, and states are counted down to −17 eV. A shell may have gaps between its marks, so its centre is a mean and needn't be a level. Weight in a distant band can pull a mark far out, and the centre too.", "The shares of the highest filled and the lowest empty state are means over any states that are degenerate with them. Those within 0.3 eV can differ, since a flatter band nearby can outweigh that state.", "The rest of the states lies in shells that aren't named, such as most elements' outer s, or in no orbital, as between the atoms. Most metals' empty p shells aren't projected on, so their neighbours' counts and shares take in part of that weight.", "The d shell of Ho is wide enough to take in part of the neighbours' states, so its weight in the filled states can be too high.", "These states are calculated without spin–orbit coupling, which would split Se 4p and Tl 6p.", "The remaining notes are on the crystal's structure and ground state.", "Ho is calculated as trivalent, with its 4f electrons held in the core, so their moment and levels are left out. Its PAW file is pslibrary's, regenerated with an added f projector that was set by agreement with VASP.", "The gap in r²SCAN+rVV10 is typically 20 to 30% too narrow, by our tests.", "With spin–orbit coupling a gap in r²SCAN+rVV10 is usually too narrow, so it needn't be nearer the real one than the gap without.", "The ground state's values with spin–orbit coupling are our DFT code's without it, plus the changes that VASP finds in r²SCAN, since our DFT code can't add it with our PAW files that hold 4f electrons in the core."], "caution": "The crystal's structure or ground state is in some doubt; see the notes after the results.", "values": {"filled_shells": {"Tl 6s": {"electrons_per_atom": 1.9, "centre_eV": -5.03, "lower_mark_eV": -6.5, "upper_mark_eV": -1.6}, "Tl 6p": {"electrons_per_atom": 0.9, "centre_eV": null, "lower_mark_eV": null, "upper_mark_eV": -2.3}, "Ho 5d": {"electrons_per_atom": 1.8, "centre_eV": null, "lower_mark_eV": null, "upper_mark_eV": -1.9}, "Se 4p": {"electrons_per_atom": 4.6, "centre_eV": -2.76, "lower_mark_eV": -4.5, "upper_mark_eV": -1.5}}, "shares_within_0.3_eV_of_the_valence_band_top_percent": {"Se 4p": 75, "Tl 6s": 21, "Ho 5d": 1, "Tl 6p": 1, "the rest": 2}, "shares_within_0.3_eV_of_the_conduction_band_bottom_percent": {"Ho 5d": 49, "Tl 6p": 28, "Se 4p": 10, "Tl 6s": 1, "the rest": 13}, "shares_of_the_highest_filled_state_percent": {"Se 4p": 77, "Tl 6s": 21, "the rest": 1}, "shares_of_the_lowest_empty_state_percent": {"Ho 5d": 37, "Tl 6p": 35, "Se 4p": 10, "Tl 6s": 1, "the rest": 16}}, "structure": {"cell": {"a": 4.108, "c": 23.094}, "sites": [["Tl", "3a", 0, 0, 0], ["Ho", "3b", 0, 0, 0.5], ["Se", "6c", 0, 0, 0.2349]], "relaxed_in": "r²SCAN+rVV10", "starting_structure": "a calculated one from the Materials Project"}, "ground_state": {"method": "r²SCAN+rVV10", "program": "our DFT code", "energy_above_hull_meV_per_atom": 0, "magnetic_order_without_4f_moments": "none"}, "notes_on_the_results": {"notes": ["Part of Tl 6p lies far down, among the s bands, which pull its lower mark down to −13.0 eV, and can pull its centre too, which comes out at −5.13 eV, so neither is given as a value.", "Part of Ho 5d lies far down, among the s bands, which pull its lower mark down to −12.1 eV, and can pull its centre too, which comes out at −3.84 eV, so neither is given as a value.", "The remaining notes are on the crystal's structure and ground state.", "The ground state's band edges weren't searched for again with spin–orbit coupling, so its gap with that may be too wide."]}, "run_times": {"this_property": ["Our DFT code, r²SCAN+rVV10 single point with density of states (4 atoms, 7×7×7 k-mesh, 16×16×16 k-mesh for the density of states): 11 s on 16 vCPUs (AMD EPYC)."]}}